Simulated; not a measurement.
{"formula": "NiCu3", "space_group": "P2/m", "property": "relaxed structure and formation energy", "method": {"name": "r²SCAN", "program": "dft", "known_error": "On alloys and other crystals with few anions or none in our tests, it missed measured formation enthalpies by 0.05 eV per atom and volumes by 1.5% on average. Its competing phases and elements may have used any of our builds. Put on one zero, their energies agreed within 0.13 meV per atom in nine of ten, but about one magnetic run in fifty ended in another state."}, "notes": ["A learned potential took the relaxation's first steps, and DFT finished it. No distortion of lower symmetry was looked for, except any that an order of spins or orbitals brings, so the crystal may be unstable against one.", "The hull is built from a list of measured and predicted phases of these elements, in the same method. Most of those were relaxed by a learned potential and then loosely by DFT, which in a few left the potential's cell as it was.", "In our tests the cohesive energies of 22 transition metals missed by 0.4 eV per atom on average, and a compound carries its elements' errors in proportion.", "The states at the Fermi level are averaged over about 0.1 eV.", "A label such as Cu1 counts that element's sites, in the structure's order.", "The formation energy is relative to ferromagnetic fcc Ni and fcc Cu."], "caution": "Some of these results are doubtful; see the notes after them.", "values": {"formation_energy_eV_per_atom": 0.068, "energy_above_hull_meV_per_atom": 68, "cohesive_energy_eV_per_atom": 4.02, "band_gap_eV": 0.0, "states_at_fermi_level_per_eV_per_atom": 0.47, "unenhanced_sommerfeld_coefficient_mJ_per_K2_per_mol_of_atoms": 1.11, "density_g_per_cm3": 9.26, "volume_Å3_per_atom": 11.18, "magnetic_order": "none", "dimensions_of_bonding": 3, "is_polar": false, "nearest_neighbours_Å": {"Cu–Cu": 2.42, "Ni–Cu": 2.44}, "neighbours": {"Ni": "12 Cu (6 at 2.44, 2 at 2.71 and 4 at 2.86 Å) and 2 Ni at 2.44 Å", "Cu1": "10 Cu (6 at 2.44 and 4 at 2.88 Å) and 4 Ni (2 at 2.44 and 2 at 2.71 Å)", "Cu2": "10 Cu at 2.42 to 2.88 Å and 4 Ni (2 at 2.44 and 2 at 2.86 Å)"}, "lowest_mixture_of_other_formulas": [{"formula": "Cu", "share_of_atoms": 0.75}, {"formula": "Ni", "share_of_atoms": 0.25}], "energy_above_that_mixture_meV_per_atom": 68}, "measured": ["Measured on Cu0.75Ni0.25 (alloy, Fm-3m): band gap 0 eV (metallic, no gap)."], "structure": {"cell": {"a": 2.441, "b": 4.059, "c": 4.548, "beta": 97.2}, "sites": [["Ni", "1a", 0, 0, 0], ["Cu", "1g", 0.5, 0, 0.5], ["Cu", "2n", 0.2536, 0.5, 0.7525]], "relaxed_in": "r²SCAN", "before_relaxation": {"source": "a calculated one from the Alexandria database", "space_group": "P2/m", "cell": {"a": 2.482, "b": 4.148, "c": 4.557, "beta": 96.06}, "sites": [["Ni", "1a", 0, 0, 0], ["Cu", "1g", 0.5, 0, 0.5], ["Cu", "2n", 0.2511, 0.5, 0.7531]]}}, "notes_on_the_results": {"notes": ["In a separate calculation of its elastic constants at 0 K, a strain lowered the structure's energy, so it came out mechanically unstable. These values are for it undistorted.", "Another structure of this formula, one built by analogy with a form of PdCu₃, in space group P4/mmm, lies 43 meV per atom below the crystal. That structure has a formation energy of 0.025 eV per atom and 11.1 Å³ per atom, and is listed with 28 atoms in its primitive cell. On its own mesh of k-points, that structure's gap is zero in r²SCAN.", "No lower state came from starting with parallel or opposed spins."]}, "run_times": {"relaxation_and_ground_state": ["The learned potential PET-OMat, first guess at the structure, which DFT may not use (4 atoms): 10 s on 4 vCPUs (AMD EPYC).", "r²SCAN single point, 9 runs: from 10 s (4 atoms, 720 k-points, light settings) to 30 s (8 atoms, 360 k-points, spin-polarised, light settings) on 4 vCPUs (AMD EPYC), summing to 2.9 min.", "r²SCAN relaxation (4 atoms, 792 k-points, 7 steps): 23 s on 4 vCPUs (AMD EPYC).", "r²SCAN relaxation (4 atoms, 4,840 k-points, 7 steps): 31 s on 16 vCPUs (AMD EPYC).", "r²SCAN single point with band energies (4 atoms, 1,008 k-points, bands at 1,312 k-points): 11 s on 16 vCPUs (AMD EPYC).", "Together these used 25 vCPU-minutes."]}}